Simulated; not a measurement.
{"formula": "Bi2GeS4", "space_group": "R-3m", "property": "core-level binding energy in X-ray photoemission", "of": {"line": "S 2p3/2"}, "method": {"name": "HSE06 without the valence electrons' spin–orbit coupling, with a core electron taken out of one atom in a supercell of 63 atoms, and the valence electrons relaxed (ΔSCF)", "program": "dft", "known_error": "In our tests without moments, this calculation in HSE06 missed 25 measured lines of B to Ti by 0.45 eV on average, mostly on the low side."}, "notes": ["The hole leaves the supercell charged. The DFT code adds 0.12 eV for its periodic images, with the electrons' permittivity of 9.8 to 16.5 that it gives in r²SCAN.", "Counted from the valence band's top, an energy tells as much of that top as of the atom's charge, and a spectrum that is counted from the Fermi level would lie higher.", "The sites of S are numbered as the structure lists them, and a value without a site is the mean over its atoms.", "The energies are the calculation's own, with no measured line to set their scale. In the supercell, the DFT code's search for a lower state of the electrons was off. Satellites, vibrations and surfaces are left out.", "The remaining notes are on the crystal's structure and ground state.", "The ground state's two gaps alone don't show whether spin–orbit coupling has inverted the bands.", "Without spin–orbit coupling, the gap in r²SCAN+rVV10 of a compound of Pb, Bi or Po can be far wider than the real one, as it is in PbTe and Bi₂Te₃.", "With spin–orbit coupling a gap in r²SCAN+rVV10 is usually too narrow, unless the bands are inverted, so it needn't be nearer the real one than the gap without."], "caution": "The crystal's structure or ground state is in some doubt; see the notes after the results.", "structure": {"cell": {"a": 3.959, "c": 37.547}, "sites": [["Bi", "6c", 0, 0, 0.4238], ["Ge", "3a", 0, 0, 0], ["S", "6c", 0, 0, 0.1294], ["S", "6c", 0, 0, 0.2936]], "relaxed_in": "r²SCAN+rVV10", "starting_structure": "a calculated one, made by putting other elements into a structure from the Materials Project or the Crystallography Open Database and relaxing it with the learned potential PET-OMat"}, "values": {"binding_energy_from_the_valence_band_top_eV": 160.3, "binding_energy_from_the_valence_band_top_by_site_eV": {"S1": 160.26, "S2": 160.33}, "counted_from": "the valence band's top"}, "ground_state": {"method": "r²SCAN+rVV10", "program": "dft", "energy_above_hull_meV_per_atom": 68, "magnetic_order": "none"}, "notes_on_the_results": {"notes": ["The same calculation in plain r²SCAN gives a mean of 162.57 eV. Part of that difference is the core's own, and alike in all of the element's crystals.", "The remaining notes are on the crystal's structure and ground state.", "Another structure of this formula, one built by analogy with a form of PbBi₂S₄, in space group Pnma, lies 9 meV per atom below the crystal."]}, "run_times": {"this_property": ["HSE06 single point (7 atoms, 54 k-points): 13 s on 16 vCPUs (AMD EPYC).", "r²SCAN DFPT permittivity and Born charges with their ground state (7 atoms, 196 k-points, 1,323-point k-mesh for the density and further k-points of its own for the field's response): 32 s on 16 vCPUs (AMD EPYC).", "pydefect, image-charge correction: 2 s on 4 vCPUs (Intel Xeon).", "HSE06 ΔSCF core-level binding energy from a ground state and a spin-polarised core-hole run, 2 runs (63 atoms, 6 k-points): 36 to 39 min each on 32 vCPUs (Intel Xeon).", "r²SCAN+rVV10 single point (7 atoms, 54 k-points): 6 s on 4 vCPUs (AMD EPYC).", "r²SCAN single point (7 atoms, 54 k-points): 3 s on 4 vCPUs (AMD EPYC).", "r²SCAN ΔSCF core-level binding energy from a ground state and a spin-polarised core-hole run, 2 runs (63 atoms, 6 k-points): 96 s to 1.7 min each on 16 vCPUs (AMD EPYC).", "Together these used 41 vCPU-hours."]}}